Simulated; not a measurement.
{"formula": "Sr3Al3Ge2SbO14", "space_group": "P321", "property": "Mössbauer parameters", "of": {"nucleus": "121Sb"}, "method": {"name": "r²SCAN", "program": "dft", "known_error": "In our tests its isomer shifts missed 16 measured ones by 0.5 mm/s on average, and its quadrupole couplings missed 83 measured ones of various elements, three of them Sb's, by 10% in the median."}, "notes": ["The parameters are for atoms at rest. The coupling is eQVzz, for a tabulated quadrupole moment Q of −543 mb (Stone, IAEA, INDC(NDS)-0833, 2021).", "The isomer shift is against InSb, from the density at the nucleus by a straight line that is fitted to measured shifts. In our tests that line put InSb itself at +0.47 mm/s, and not at zero. How well it ranks similar crystals hasn't been tested.", "Spin–orbit coupling is left out, which can move the gradients at and beside Sb. In our tests it moved some heavy elements' by next to nothing, and Bi's in Bi₂Se₃ by over half.", "The remaining notes are on the crystal's structure and ground state.", "The gap in r²SCAN is typically 20 to 30% too narrow, by our tests."], "values": {"sites": {"Sb": {"isomer_shift_mm_per_s": 8.58, "quadrupole_coupling_mm_per_s": 1.99, "Vzz_1e21_V_per_m2": -4.54, "asymmetry": 0, "Vzz_axis": "along c"}}}, "structure": {"cell": {"a": 8.311, "c": 5.051}, "sites": [["Sr", "3e", 0.4259, 0, 0], ["Al", "3f", 0.7512, 0, 0.5], ["Ge", "2d", "1/3", "2/3", 0.4771], ["Sb", "1a", 0, 0, 0], ["O", "2d", "1/3", "2/3", 0.8167], ["O", "6g", 0.0969, 0.2194, 0.7633], ["O", "6g", 0.1586, 0.6998, 0.3339]], "relaxed_in": "r²SCAN", "starting_structure": "a calculated one from the Materials Cloud three-dimensional crystals database, as copied in the data set Massive Atomic Diversity"}, "ground_state": {"method": "r²SCAN", "program": "dft", "energy_above_hull_meV_per_atom": 0, "magnetic_order": "none"}, "notes_on_the_results": {"notes": ["By Löwdin's projections, Sb's valence shell holds 0.93 s and 1.74 p electrons, of which the p orbital along the axis of Vzz holds 0.59 electrons, and the two across it 0.57 each on average. These counts move charge from anions to cations, so they compare only between sites with like neighbours, and to about 0.03 electron. So small an imbalance says little about the gradient. In a few test crystals an s electron was worth about −19 mm/s of shift, and a p electron +1."]}, "run_times": {"this_property": ["r²SCAN single point with electric field gradients (23 atoms, 180 k-points): 46 s on 4 vCPUs (Intel Xeon).", "r²SCAN single point (23 atoms, 180 k-points): 71 s on 4 vCPUs (Intel Xeon).", "Together these used 7.8 vCPU-minutes."]}}